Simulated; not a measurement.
{"formula": "VMn3Co4", "space_group": "I4/mmm", "property": "magnetocrystalline anisotropy and orbital moments", "method": {"name": "r²SCAN with spin–orbit coupling, in the projected form, by second variation, summed by tetrahedra, without the spins' canting", "program": "dft", "known_error": "On 20 ferromagnetic metals in our tests, given their measured structures and orders, it had the measured easy direction for 16 and the anisotropy constant within a factor of two for 10, but another order can reverse its sign. r²SCAN has no unique form for spins that can tilt. On 60 random magnets with small cells, in the DFT code but with smearing, older PAW data and coarser k-meshes, the spin–orbit part in its multicollinear form, which we trust less, differed from the projected form's by a median of 21%, and had the other sign for 6."}, "notes": ["These values belong to the calculated collinear order, which may well not be the real one, and another order would have others.", "The anisotropy is for 0 K, and includes the dipolar energy. We haven't tested the orbital moments against measurements.", "The remaining notes are on the crystal's structure and ground state.", "r²SCAN can give a metal moments that are too large, or that the real one lacks, and can choose the wrong order.", "r²SCAN's large moments on Mn made several metals' volumes over 5% too large in our tests."], "caution": "The crystal's structure or ground state is in some doubt; see the notes after the results.", "structure": {"cell": {"a": 4.054, "c": 11.516}, "sites": [["V", "2a", 0, 0, 0], ["Mn", "2b", 0, 0, 0.5], ["Mn", "4e", 0, 0, 0.2514], ["Co", "8g", 0, 0.5, 0.1221]], "relaxed_in": "r²SCAN", "starting_structure": "a calculated one from the Alexandria database"}, "values": {"anisotropy_constant_MJ_per_m3": -0.094, "anisotropy_energy_meV_per_magnetic_atom": -0.0069, "easy_plane_at_right_angles_to": "c", "direction_is_clear_of_the_k_point_error": true, "field_that_turns_it_out_of_the_plane_T": 0.14, "spin_magnetisation_T": 1.72, "orbital_moments_μB": {"spins along c": {"V": -0.018, "Mn1": 0.015, "Mn2": 0.012, "Co": 0.044}, "spins along a": {"V": -0.018, "Mn1": 0.014, "Mn2": 0.014, "Co": 0.045}}}, "ground_state": {"method": "r²SCAN", "program": "dft", "energy_above_hull_meV_per_atom": 0, "magnetic_order": "ferrimagnetic"}, "notes_on_the_results": {"notes": ["In the calculated order, spins are opposed in all of the Co–V pairs at 2.47 Å and in none of the Co–Mn2 pairs at 2.50 Å. An element's sites are numbered as they come in the structure. The real crystal's pattern can be another.", "Spin–orbit coupling is added to the collinear state by second variation. In r²SCAN the spin moments within atomic spheres are V −1.06, Mn1 3.12, Mn2 3.35, Co 1.48 μB. The magnetic atoms are taken to be those of V, Mn1, Mn2 and Co.", "The spins lie in the plane at right angles to c. Along c they cost 0.0069 meV per magnetic atom more, so K = −0.094 MJ/m³, to within about 0.004 from the k-points and how they are summed.", "In meV per magnetic atom, the energy along a less that along c is made of −0.0033 from spin–orbit coupling in second variation with smearing, +0.0007 from removing the smearing and −0.0043 from the dipolar fields between the atoms (without a sample's shape). Half the change in each element's spin–orbit energy is V +0.0005, Mn +0.0008, Co −0.0046. That splits what two elements cause together equally between them, and would add up to the first part if second order were exact.", "Orbital moments are means over a site's atoms, projected on orthogonalised (Löwdin) atomic orbitals, in second variation, and positive where parallel to the atom's spin.", "As a magnet it has no easy axis, and so no magnetic hardness.", "The dipolar part is summed over the spin density of the run without spin–orbit coupling. It leaves out each atom's field on itself, taking an atom to be all the points that lie nearest to it. With touching spheres as the atoms, it would be −0.0042 meV per magnetic atom, in place of −0.0043.", "In its projected form, r²SCAN sees the spin density only along the direction that is being tested, so a tilt of the spins away from that direction has no exchange field. Symmetry lets the spins cant when they lie along some of these directions. The projected form leaves out the energy of that canting, which can exceed the whole anisotropy, and reverse its sign.", "The finest k-mesh has 4,096 points. The directions' energies are summed on it by tetrahedra, which have no smearing but converge more slowly with the k-mesh. The density, the spin and orbital moments and the elements' shares have a Gaussian smearing of 0.1 eV. The PAW data and the cutoff, of 561 eV, are the defaults of the DFT code.", "The remaining notes are on the crystal's structure and ground state.", "The crystal's relaxation moved far from the starting structure."]}, "run_times": {"this_property": ["r²SCAN single point (8 atoms, 512 k-points, spin-polarised): 14 s on 4 vCPUs (Intel Xeon).", "NumPy and SciPy, dipolar sum over the spin density: 2 s on 4 vCPUs (Intel Xeon).", "r²SCAN single point with force-theorem magnetic anisotropy, continued from the converged state, 2 runs (8 atoms, 512 k-points, spin-polarised): 45 s and 2.7 min (4,096-point k-mesh for the non-self-consistent bands) on 4 vCPUs (Intel Xeon).", "Together these used 15 vCPU-minutes."]}}